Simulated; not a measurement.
{"formula": "BaRhSb2", "space_group": "Cmcm", "property": "relaxed structure and formation energy", "method": {"name": "r²SCAN+rVV10", "program": "dft"}, "notes": ["A learned potential took the relaxation's first steps, and DFT finished it. No distortion of lower symmetry was looked for, except any that an order of spins or orbitals brings, so the crystal may be unstable against one.", "The values with spin–orbit coupling rest on a further run, with no atom moved. All the others leave it out.", "The hull is built from a list of measured and predicted phases of these elements, in the same method. Most of those were relaxed by a learned potential and then loosely by DFT, which in a few left the potential's cell as it was.", "In our tests the cohesive energies of 22 transition metals missed by 0.4 eV per atom on average, and a compound carries its elements' errors in proportion.", "The states at the Fermi level are averaged over about 0.1 eV.", "A label such as Sb1 counts that element's sites, in the structure's order.", "The formation energy is relative to bcc Ba, fcc Rh and rhombohedral Sb.", "Our list of phases has no other structure of this formula, so none was compared."], "structure": {"cell": {"a": 4.838, "b": 18.488, "c": 4.829}, "sites": [["Ba", "4c", 0, 0.1063, 0.25], ["Rh", "4c", 0, 0.3108, 0.25], ["Sb", "4c", 0, 0.4518, 0.25], ["Sb", "4c", 0, 0.7496, 0.25]], "relaxed_in": "r²SCAN+rVV10", "before_relaxation": {"source": "a calculated one, made by putting other elements into a structure from the Materials Project or the Crystallography Open Database and relaxing it with the learned potential PET-OMat", "space_group": "Cmcm", "cell": {"a": 4.932, "b": 18.569, "c": 4.89}, "sites": [["Ba", "4c", 0, 0.1058, 0.25], ["Rh", "4c", 0, 0.3103, 0.25], ["Sb", "4c", 0, 0.4512, 0.25], ["Sb", "4c", 0, 0.7499, 0.25]]}}, "values": {"formation_energy_eV_per_atom": -0.893, "energy_above_hull_meV_per_atom": 0, "cohesive_energy_eV_per_atom": 4.3, "band_gap_eV": 0.0, "states_at_fermi_level_per_eV_per_atom": 0.43, "unenhanced_sommerfeld_coefficient_mJ_per_K2_per_mol_of_atoms": 1.02, "density_g_per_cm3": 7.44, "volume_Å3_per_atom": 26.99, "magnetic_order": "none", "formation_energy_with_spin_orbit_eV_per_atom": -0.892, "band_gap_with_spin_orbit_eV": 0.0, "states_at_fermi_level_with_spin_orbit_per_eV_per_atom": 0.44, "dimensions_of_bonding": 3, "is_polar": false, "nearest_neighbours_Å": {"Rh–Sb": 2.61, "Ba–Sb": 3.58}, "neighbours": {"Ba": "10 Sb at 3.58 to 3.74 Å and 5 Rh (4 at 3.75 and 1 at 3.78 Å)", "Rh": "5 Sb (1 at 2.61, 2 at 2.66 and 2 at 2.67 Å) and 5 Ba (4 at 3.75 and 1 at 3.78 Å)", "Sb1": "1 Rh at 2.61 Å, 2 Sb at 3.00 Å and 6 Ba (4 at 3.58 and 2 at 3.74 Å)", "Sb2": "4 Rh (2 at 2.66 and 2 at 2.67 Å), 4 Sb at 3.42 Å and 4 Ba (2 at 3.59 and 2 at 3.60 Å)"}, "lowest_mixture_of_other_formulas": [{"formula": "Ba5Sb4", "space_group": "Cmce", "share_of_atoms": 0.45, "formation_energy_eV_per_atom": -1.316, "structure_is_from": "the Materials Project"}, {"formula": "RhSb", "space_group": "Pnma", "share_of_atoms": 0.4, "formation_energy_eV_per_atom": -0.535, "structure_is_from": "the Materials Project"}, {"formula": "RhSb2", "space_group": "P2_1/c", "share_of_atoms": 0.15, "formation_energy_eV_per_atom": -0.511, "structure_is_from": "the Materials Project"}], "energy_above_that_mixture_meV_per_atom": -10}, "notes_on_the_results": {"notes": ["The relaxed crystal is itself among the listed phases, one from OQMD.", "No lower state came from starting with parallel or opposed spins."], "on_the_method": {"known_error": "On compounds with a large volume per atom in our tests, it missed measured formation enthalpies by 0.06 eV per atom and volumes by 1.7% on average. Its competing phases and elements may have used any of our builds. Put on one zero, their energies agreed within 0.13 meV per atom in nine of ten, but about one magnetic run in fifty ended in another state."}}, "run_times": {"relaxation_and_ground_state": ["r²SCAN+rVV10 single point, 8 runs (8 atoms): from 10 s (48 k-points, spin-polarised) to 25 s (144 k-points, spin-polarised, light settings) on 4 vCPUs, summing to 2.1 min.", "r²SCAN+rVV10 single point, 4 runs (16 atoms, spin-polarised, light settings): from 11 s (72 k-points) to 17 s (96 k-points) on 16 vCPUs (AMD EPYC), summing to 53 s.", "r²SCAN+rVV10 relaxation (8 atoms, 160 k-points, 5 steps): 10 s on 16 vCPUs (AMD EPYC).", "r²SCAN+rVV10 single point with band energies (8 atoms, 224 k-points, bands at 200 k-points): 14 s on 16 vCPUs (AMD EPYC).", "r²SCAN+rVV10 single point with density of states (8 atoms, 100 k-points, 800-point k-mesh for the density of states): 13 s on 16 vCPUs (AMD EPYC).", "r²SCAN+rVV10+SOC single point with density of states (8 atoms, 100 k-points, 800-point k-mesh for the density of states): 31 s on 16 vCPUs (AMD EPYC).", "Together these used 41 vCPU-minutes."]}}